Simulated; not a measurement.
{"formula": "Pb2SnS3", "space_group": "Imm2", "property": "orbital make-up of the electronic states", "method": {"name": "r²SCAN+rVV10, with Löwdin's projections of the states", "program": "our DFT code", "known_error": "In our tests on 61 crystals, our DFT code and VASP agreed within 0.05 eV on a centre and 1 point on a share nine times in ten, but another choice of orbitals often changes a share by 10 to 60% of itself, and typically moves a centre by 0.1 eV, or by 0.3 for an early metal's d and 0.7 for a metal's p."}, "notes": ["Our DFT code projects the states on free atoms' orbitals, made orthogonal by Löwdin's method, and our own script averages over energy, so counts and shares are approximate.", "A shell's centre is the mean energy of the middle 80% of its filled states, over all its element's atoms, and its marks are the means around their 10% and 90% points. Its count includes its share of the bonds, so a formally empty shell has one too.", "Energies are from the valence-band top, and states are counted down to −17 eV. A shell may have gaps between its marks, so its centre is a mean and needn't be a level. Weight in a distant band can pull a mark far out, and the centre too.", "The shares of the highest filled and the lowest empty state are means over any states that are degenerate with them. Those within 0.3 eV can differ, since a flatter band nearby can outweigh that state.", "The rest of the states lies in shells that aren't named, such as most elements' outer s, or in no orbital, as between the atoms.", "These states are calculated without spin–orbit coupling, which would split Pb 6p and Sn 5p, and could mix or swap the make-up of the band edges.", "The remaining notes are on the crystal's structure and ground state.", "Without spin–orbit coupling, the gap in r²SCAN+rVV10 of a compound of Pb, Bi or Po can be far wider than the real one, as it is in PbTe and Bi₂Te₃.", "With spin–orbit coupling a gap in r²SCAN+rVV10 is usually too narrow, so it needn't be nearer the real one than the gap without."], "values": {"filled_shells": {"Pb 6s": {"electrons_per_atom": 1.9, "centre_eV": -7.87, "lower_mark_eV": -10.3, "upper_mark_eV": -2.1}, "Pb 6p": {"electrons_per_atom": 1.5, "centre_eV": null, "lower_mark_eV": null, "upper_mark_eV": -2.0}, "Sn 5s": {"electrons_per_atom": 1.9, "centre_eV": -5.94, "lower_mark_eV": -9.3, "upper_mark_eV": -1.0}, "Sn 5p": {"electrons_per_atom": 1.6, "centre_eV": null, "lower_mark_eV": null, "upper_mark_eV": -2.0}, "S 3p": {"electrons_per_atom": 4.6, "centre_eV": -3.35, "lower_mark_eV": -6.5, "upper_mark_eV": -1.5}}, "shares_within_0.3_eV_of_the_valence_band_top_percent": {"S 3p": 50, "Sn 5s": 19, "Pb 6p": 11, "Pb 6s": 9, "Sn 5p": 5, "the rest": 6}, "shares_within_0.3_eV_of_the_conduction_band_bottom_percent": {"Pb 6p": 43, "Sn 5p": 21, "S 3p": 10, "Sn 5s": 2, "Pb 6s": 2, "the rest": 22}, "shares_of_the_highest_filled_state_percent": {"S 3p": 62, "Sn 5s": 21, "Pb 6s": 13, "Pb 6p": 1, "Sn 5p": 1, "the rest": 2}, "shares_of_the_lowest_empty_state_percent": {"Pb 6p": 50, "Sn 5p": 23, "the rest": 26}}, "structure": {"cell": {"a": 5.892, "b": 12.486, "c": 4.178}, "sites": [["Pb", "4d", 0, 0.3328, 0], ["Sn", "2a", 0, 0, 0.0127], ["S", "2b", 0, 0.5, 0.4853], ["S", "4d", 0, 0.1616, 0.4789]], "relaxed_in": "r²SCAN+rVV10", "starting_structure": "a calculated one from the Alexandria database"}, "ground_state": {"method": "r²SCAN+rVV10", "program": "our DFT code", "energy_above_hull_meV_per_atom": 35, "magnetic_order": "none"}, "notes_on_the_results": {"notes": ["Part of Pb 6p lies far down, among the s bands, which pull its lower mark down to −13.5 eV, and can pull its centre too, which comes out at −5.08 eV, so neither is given as a value.", "Part of Sn 5p lies far down, among the s bands, which pull its lower mark down to −13.4 eV, and can pull its centre too, which comes out at −5.03 eV, so neither is given as a value."]}, "run_times": {"this_property": ["Our DFT code, r²SCAN+rVV10 single point with density of states (6 atoms, 8×8×8 k-mesh, 14×14×14 k-mesh for the density of states): 60 s on 16 vCPUs (Intel Xeon)."]}}